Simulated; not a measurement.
{"material": "amorphous Al₄₅Sr₂₇Si₂₃Ba₅ oxynitride with 32% N", "nominal_atomic_percent": {"Al": 19.96, "Ba": 2.22, "N": 17.8, "O": 37.84, "Si": 10.2, "Sr": 11.98}, "how_its_cells_were_made": "The learned potential PET-MAD-S 1.6 cooled 6 melts of about 100 atoms (starting temperature 3800 to 4400 K) at 83 to 96 K/ps, with its pressure corrected to DFT's, to 45% of their starting temperature, and then to 300 K in a few ps. VASP, in r²SCAN+rVV10 without spin, then relaxed each glass's atoms and volume at 0 K. Springs kept the hot anions from pairing. So fast a quench leaves more disorder than a real glass has, and the composition may really crystallise or unmix.", "cell": "Number 5 of 6. One cell's values scatter about the glass's.", "atoms_in_the_cell": {"Al": 19, "Ba": 2, "N": 17, "O": 37, "Si": 10, "Sr": 12}, "structure": {"method": "A learned potential's quench, last relaxed in r²SCAN+rVV10 by our DFT code.", "cubic_cell_side_angstrom": 11.049, "positions_angstrom": {"Al": [[1.93, 10.88, 6.87], [2.96, 6.72, 10.86], [9.35, 1.04, 0.54], [1.68, 6.69, 4.15], [7.02, 6.15, 6.41], [7.21, 7.01, 4.01], [4.3, 7.72, 2.8], [2.57, 10.15, 3.87], [4.36, 5.86, 7.81], [4.5, 5.5, 4.82], [0.59, 3.99, 3.2], [3.76, 8.35, 5.87], [9.32, 10.25, 4.89], [2.42, 8.32, 8.44], [1.1, 4.61, 0.43], [4.63, 0.36, 5.57], [6.59, 2.03, 1.1], [10.0, 7.97, 3.05], [0.62, 8.33, 6.11]], "Ba": [[7.85, 2.36, 5.52], [6.15, 5.95, 10.75]], "N": [[0.34, 6.53, 5.54], [2.76, 3.98, 0.9], [3.01, 8.44, 10.23], [9.04, 6.5, 3.71], [8.77, 5.33, 6.37], [3.62, 7.46, 7.43], [8.14, 2.48, 0.29], [2.15, 9.44, 5.61], [7.69, 10.72, 5.55], [3.65, 5.42, 9.56], [8.34, 3.19, 8.27], [3.6, 7.11, 4.46], [9.84, 5.61, 8.98], [4.44, 4.32, 3.3], [1.94, 5.11, 3.31], [3.82, 6.49, 1.46], [7.23, 7.83, 5.73]], "O": [[1.19, 10.83, 2.99], [7.96, 7.99, 10.8], [10.11, 0.74, 4.4], [9.07, 9.37, 3.43], [6.75, 2.67, 2.88], [5.87, 0.49, 1.18], [1.37, 3.89, 9.85], [10.34, 4.25, 4.4], [6.29, 5.59, 4.87], [0.71, 7.9, 3.26], [3.74, 0.45, 4.04], [3.42, 9.24, 2.62], [5.52, 1.82, 5.81], [3.57, 2.52, 9.73], [10.88, 4.28, 1.55], [2.19, 10.97, 11.02], [7.36, 0.98, 9.18], [8.57, 10.49, 0.69], [5.41, 3.35, 0.92], [10.41, 1.33, 1.84], [6.86, 5.2, 2.07], [0.55, 0.79, 7.23], [2.29, 10.13, 8.48], [4.47, 10.88, 9.66], [6.15, 5.8, 7.89], [3.92, 4.79, 6.38], [10.22, 9.32, 6.1], [1.2, 6.33, 0.06], [0.81, 7.94, 7.86], [6.08, 7.9, 2.95], [3.34, 0.85, 6.71], [9.99, 9.37, 9.82], [9.86, 1.4, 9.89], [1.08, 2.33, 3.51], [7.21, 9.41, 7.9], [5.16, 9.69, 5.89], [10.05, 8.28, 1.24]], "Si": [[9.91, 5.76, 5.04], [9.0, 4.68, 7.95], [6.89, 9.4, 6.3], [3.11, 10.13, 9.96], [3.25, 5.01, 2.21], [8.35, 2.19, 9.63], [3.07, 3.94, 10.23], [9.15, 9.07, 0.11], [0.15, 1.0, 3.23], [5.83, 4.0, 2.4]], "Sr": [[9.71, 6.14, 0.23], [3.11, 2.78, 5.08], [5.2, 1.73, 8.27], [8.78, 3.9, 2.53], [1.2, 1.49, 9.38], [3.57, 1.32, 1.41], [6.5, 10.01, 10.16], [6.78, 10.22, 2.99], [9.42, 10.99, 7.9], [1.12, 5.55, 7.93], [1.36, 8.97, 1.16], [9.21, 7.83, 8.0]]}}, "density": {"method": "The volume that VASP's r²SCAN+rVV10 gave after the learned potential's quench.", "known_error": "It was 4% from the measured density (root mean square) in 45 oxide glasses and dense films.", "g_per_cm3": 3.63}, "thermal_conductivity": {"method": "Calculated by the harmonic theory of Allen and Feldman, in r²SCAN+rVV10 without spin, by our plane-wave PAW DFT code. That relaxed the cell's atoms again at its volume, to 0.003 eV/Å, and found its force constants by perturbation theory, at 500 eV and Γ. They were interpolated to 4×4×4 wavevectors, with the long-ranged forces of the Born charges. A mode's diffusivity sums its couplings to the others by the heat flux, and we gave that sum's delta function a Gaussian's standard deviation of 1.4 meV, which is four spacings of the lower half of the modes. The modes have Bose–Einstein statistics, and the structure is frozen at every temperature. Anharmonicity, the long free paths of sound waves, any electrons' heat and a film's interfaces are left out.", "known_error": "It usually reads low, and it failed its check on films. For about 55 bulk oxide glasses at room temperature, it gave a median 0.8 of the measured value, and 0.65 to 1.1 for eight in ten. About a quarter of those were measured as diffusivities, which we multiplied by our own heat capacities. For 19 oxide and nitride films the median was 0.8 too, but that range was 0.5 to 1.6, and it predicted the changes between one laboratory's films no better than assuming none. In–Zn and In–Ga–Zn oxides read 0.45 to 0.75, and no oxide of Hf or Zr could be checked. Other temperatures are nearly unchecked, and the cold values can be much lower still, as Si₃N₄'s was at 100 K.", "at_300_k_w_per_m_k": 0.715, "along_x_y_and_z_at_300_k_w_per_m_k": [0.753, 0.659, 0.732], "by_temperature_w_per_m_k": {"100 K": 0.357, "150 K": 0.495, "200 K": 0.593, "250 K": 0.663, "300 K": 0.715, "400 K": 0.781, "500 K": 0.821, "600 K": 0.845}}, "dielectric_response": {"method": "Perturbation theory in r²SCAN+rVV10 by our DFT code, on a shifted 2×2×2 mesh, with the ions' part from the harmonic modes at Γ. One soft mode can dominate that part in a cell.", "known_error": "These weren't themselves checked against measurements. In 356 oxide cells both constants were a median 2% above those of a method in VASP, whose static constant erred by about 25% against measured oxides. That one was 1.6 to 1.8 times too high for five of nine films with much La or Zr, and only 0.4 to 0.6 of the four highest measured constants, those of Nb₂O₅, SrTa₂O₆, LaLuO₃ and a bismuth borate.", "electronic_dielectric_constant": 3.23, "static_dielectric_constant": 10.2, "mean_born_charges_e": {"Al": 2.51, "Ba": 2.63, "N": -2.28, "O": -1.97, "Si": 2.89, "Sr": 2.46}}, "run_times": ["r²SCAN+rVV10 relaxation, perturbation theory with a field and Allen–Feldman sums in our DFT code (97 atoms): 324 s on 16 vCPUs (AMD EPYC)."]}